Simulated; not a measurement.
{"series": "The ions of La(OMe)ₙ, in the gas", "what_changes": "the number of OMe ligands, n", "about": "These values are gathered from the members' own records, and the series may have further members that aren't given here. A pair of members is compared in the methods that have both. The methods disagree on it if two put it in opposite orders, each by more than any stated margin, and it's otherwise too close to tell if one is within that margin. Signs are counted likewise. A percentage is null where the mean size is within the margin. Agreement between methods doesn't show that they're right.", "quantities": [{"quantity": "the vertical ionisation energy, in eV", "methods_and_checks": ["Single points in PySCF, in a triple-zeta basis with diffuse functions (quadruple zeta for CCSD(T)), on ωB97X-D3(BJ) structures, with a shared spin–orbit shift and, unless the value is vertical, zero-point energy. A member may never have been made. The check that follows covers only the members that are marked as within it. On 24 measured vertical ionisation energies of transition metals' compounds (d⁰ and d¹⁰ halides and oxides, metallocenes and two carbonyls), ωB97M-V is off by a mean of 0.22 eV (2.3%), which passes the limit of 5% that was set beforehand, as do its trends."], "members": [{"member": "La(OMe)", "note": "The lowest state of La(OMe)⁺ at the neutral's structure differs from the neutral's by more than one electron's orbital, so a spectrum's first strong band may be another's.", "ωB97M-V": 5.31, "PBE0-D3(BJ)": 5.27, "r²SCAN-D4": 5.27, "B2GP-PLYP-D3(BJ)": 5.4, "CCSD(T)": 5.5}, {"member": "La(OMe)2", "ωB97M-V": 4.88, "PBE0-D3(BJ)": 5.0, "r²SCAN-D4": 4.95, "B2GP-PLYP-D3(BJ)": 4.95, "CCSD(T)": 4.96}, {"member": "La(OMe)3", "ωB97M-V": 9.25, "PBE0-D3(BJ)": 8.6, "r²SCAN-D4": 8.13, "B2GP-PLYP-D3(BJ)": 9.31, "CCSD(T)": 9.37}], "agreement": {"margin": 0.05, "all methods": {"on_each_member's_sign": {"agree": 3, "disagree": 0}, "on_each_pair's_order": {"agree": 3, "disagree": 0}}, "PBE0-D3(BJ) against ωB97M-V": {"on_each_member's_sign": {"agree": 3, "disagree": 0}, "on_each_pair's_order": {"agree": 3, "disagree": 0}, "mean_difference": -0.19, "mean_absolute_difference_as_percent_of_the_mean_size": 4.2, "mean_absolute_difference_in_changes_between_members_as_percent_of_their_mean_size": 17.6}, "r²SCAN-D4 against ωB97M-V": {"on_each_member's_sign": {"agree": 3, "disagree": 0}, "on_each_pair's_order": {"agree": 3, "disagree": 0}, "mean_difference": -0.363, "mean_absolute_difference_as_percent_of_the_mean_size": 6.3, "mean_absolute_difference_in_changes_between_members_as_percent_of_their_mean_size": 27.2}, "B2GP-PLYP-D3(BJ) against ωB97M-V": {"on_each_member's_sign": {"agree": 3, "disagree": 0}, "on_each_pair's_order": {"agree": 3, "disagree": 0}, "mean_difference": 0.0733, "mean_absolute_difference_as_percent_of_the_mean_size": 1.1, "mean_absolute_difference_in_changes_between_members_as_percent_of_their_mean_size": 0.7}, "CCSD(T) against ωB97M-V": {"on_each_member's_sign": {"agree": 3, "disagree": 0}, "on_each_pair's_order": {"agree": 3, "disagree": 0}, "mean_difference": 0.13, "mean_absolute_difference_as_percent_of_the_mean_size": 2.0, "mean_absolute_difference_in_changes_between_members_as_percent_of_their_mean_size": 2.5}}}, {"quantity": "the adiabatic ionisation energy, in eV", "methods_and_checks": ["Single points in PySCF, in a triple-zeta basis with diffuse functions (quadruple zeta for CCSD(T)), on ωB97X-D3(BJ) structures, with a shared spin–orbit shift and, unless the value is vertical, zero-point energy. A member may never have been made. Each ion has the lowest form that any start reached. Other isomers weren't searched for, and may lie lower. The check that follows covers only the members that are marked as within it. On 23 measured adiabatic ionisation energies of transition metals' compounds (small oxides, carbonyls, Cp compounds and three monofluorides), ωB97M-V is off by a mean of 0.22 eV (2.9%), which passes the limit of 5% that was set beforehand, as do its trends."], "members": [{"member": "La(OMe)", "ωB97M-V": 5.28, "PBE0-D3(BJ)": 5.24, "r²SCAN-D4": 5.24, "B2GP-PLYP-D3(BJ)": 5.38, "CCSD(T)": 5.47}, {"member": "La(OMe)2", "ωB97M-V": 4.71, "PBE0-D3(BJ)": 4.82, "r²SCAN-D4": 4.78, "B2GP-PLYP-D3(BJ)": 4.81, "CCSD(T)": 4.79}, {"member": "La(OMe)3", "ωB97M-V": 8.27, "PBE0-D3(BJ)": 8.12, "r²SCAN-D4": 7.98, "B2GP-PLYP-D3(BJ)": 8.32, "CCSD(T)": 8.37}], "agreement": {"margin": 0.05, "all methods": {"on_each_member's_sign": {"agree": 3, "disagree": 0}, "on_each_pair's_order": {"agree": 3, "disagree": 0}}, "PBE0-D3(BJ) against ωB97M-V": {"on_each_member's_sign": {"agree": 3, "disagree": 0}, "on_each_pair's_order": {"agree": 3, "disagree": 0}, "mean_difference": -0.0267, "mean_absolute_difference_as_percent_of_the_mean_size": 1.6, "mean_absolute_difference_in_changes_between_members_as_percent_of_their_mean_size": 7.3}, "r²SCAN-D4 against ωB97M-V": {"on_each_member's_sign": {"agree": 3, "disagree": 0}, "on_each_pair's_order": {"agree": 3, "disagree": 0}, "mean_difference": -0.0867, "mean_absolute_difference_as_percent_of_the_mean_size": 2.2, "mean_absolute_difference_in_changes_between_members_as_percent_of_their_mean_size": 10.1}, "B2GP-PLYP-D3(BJ) against ωB97M-V": {"on_each_member's_sign": {"agree": 3, "disagree": 0}, "on_each_pair's_order": {"agree": 3, "disagree": 0}, "mean_difference": 0.0833, "mean_absolute_difference_as_percent_of_the_mean_size": 1.4, "mean_absolute_difference_in_changes_between_members_as_percent_of_their_mean_size": 1.4}, "CCSD(T) against ωB97M-V": {"on_each_member's_sign": {"agree": 3, "disagree": 0}, "on_each_pair's_order": {"agree": 3, "disagree": 0}, "mean_difference": 0.123, "mean_absolute_difference_as_percent_of_the_mean_size": 2.0, "mean_absolute_difference_in_changes_between_members_as_percent_of_their_mean_size": 3.1}}}, {"quantity": "the adiabatic electron affinity, in eV", "methods_and_checks": ["Single points in PySCF, in a triple-zeta basis with diffuse functions (quadruple zeta for CCSD(T)), on ωB97X-D3(BJ) structures, with a shared spin–orbit shift and, unless the value is vertical, zero-point energy. A member may never have been made. Each ion has the lowest form that any start reached. Other isomers weren't searched for, and may lie lower. The check that follows covers only the members that are marked as within it. On 36 measured adiabatic electron affinities of transition metals' compounds (mostly oxides and carbonyls, with only two halides), ωB97M-V is off by a mean of 0.20 eV (9.8%), which passes the limit of 12% that was set beforehand, as do its trends."], "members": [{"member": "La(OMe)", "note": "In the reference determinant of B2GP-PLYP-D3(BJ), La(OMe)⁻ is a mixture of spins (⟨S²⟩ is 0.94, against 0.75 for a pure doublet), which makes B2GP-PLYP-D3(BJ) less sure.", "ωB97M-V": 0.32, "PBE0-D3(BJ)": 0.49, "r²SCAN-D4": 0.51, "B2GP-PLYP-D3(BJ)": 0.31, "CCSD(T)": 0.43}, {"member": "La(OMe)2", "ωB97M-V": 0.63, "PBE0-D3(BJ)": 0.56, "r²SCAN-D4": 0.45, "B2GP-PLYP-D3(BJ)": 0.62, "CCSD(T)": 0.79}, {"member": "La(OMe)3", "ωB97M-V": 0.3, "PBE0-D3(BJ)": 0.47, "r²SCAN-D4": 0.47, "B2GP-PLYP-D3(BJ)": 0.41, "CCSD(T)": 0.45}], "agreement": {"margin": 0.05, "all methods": {"on_each_member's_sign": {"agree": 3, "disagree": 0}, "on_each_pair's_order": {"agree": 0, "disagree": 1, "too_close_to_tell": 2}}, "PBE0-D3(BJ) against ωB97M-V": {"on_each_member's_sign": {"agree": 3, "disagree": 0}, "on_each_pair's_order": {"agree": 2, "disagree": 0, "too_close_to_tell": 1}, "mean_difference": 0.09, "mean_absolute_difference_as_percent_of_the_mean_size": 32.8, "mean_absolute_difference_in_changes_between_members_as_percent_of_their_mean_size": 72.7}, "r²SCAN-D4 against ωB97M-V": {"on_each_member's_sign": {"agree": 3, "disagree": 0}, "on_each_pair's_order": {"agree": 0, "disagree": 1, "too_close_to_tell": 2}, "mean_difference": 0.06, "mean_absolute_difference_as_percent_of_the_mean_size": 43.2, "mean_absolute_difference_in_changes_between_members_as_percent_of_their_mean_size": 112.1}, "B2GP-PLYP-D3(BJ) against ωB97M-V": {"on_each_member's_sign": {"agree": 3, "disagree": 0}, "on_each_pair's_order": {"agree": 2, "disagree": 0, "too_close_to_tell": 1}, "mean_difference": 0.03, "mean_absolute_difference_as_percent_of_the_mean_size": 10.4, "mean_absolute_difference_in_changes_between_members_as_percent_of_their_mean_size": 36.4}, "CCSD(T) against ωB97M-V": {"on_each_member's_sign": {"agree": 3, "disagree": 0}, "on_each_pair's_order": {"agree": 2, "disagree": 0, "too_close_to_tell": 1}, "mean_difference": 0.14, "mean_absolute_difference_as_percent_of_the_mean_size": 33.6, "mean_absolute_difference_in_changes_between_members_as_percent_of_their_mean_size": 15.2}}}, {"quantity": "the peak of the total cross section for ionisation by electrons, in Å²", "methods_and_checks": ["The binary-encounter-Bethe (BEB) model, on PySCF's Hartree–Fock orbitals with its threshold moved to DFT's ionisation energy, or on G₀W₀'s levels from ωB97X-D3(BJ). Both have core potentials beyond Ne. On 1 measured peak cross section of a transition metal's compound, BEB on Hartree–Fock's levels is off by 0.30 Å² (2.0%), but that is too few to judge."], "members": [{"member": "La(OMe)", "BEB on Hartree–Fock's levels": 12.2, "BEB on G₀W₀'s levels": 13.2}, {"member": "La(OMe)2", "BEB on Hartree–Fock's levels": 15.0, "BEB on G₀W₀'s levels": 17.1}, {"member": "La(OMe)3", "BEB on Hartree–Fock's levels": 19.2, "BEB on G₀W₀'s levels": 21.5}], "agreement": {"BEB on G₀W₀'s levels against BEB on Hartree–Fock's levels": {"on_each_member's_sign": {"agree": 3, "disagree": 0}, "on_each_pair's_order": {"agree": 3, "disagree": 0}, "mean_difference": 1.8, "mean_absolute_difference_as_percent_of_the_mean_size": 11.6, "mean_absolute_difference_in_changes_between_members_as_percent_of_their_mean_size": 18.6}}}, {"quantity": "the mean static electronic polarisability, in Å³", "methods_and_checks": ["ωB97M-V without its VV10 term, in PySCF, with all electrons in x2c-TZVPPall and diffuse functions. The polarisability is the electronic part alone, from the dipole in small static fields. The check that follows covers only the members that are marked as within it. On 16 measured polarisabilities (of hydrides, halides, three metallocenes and OsO4), ωB97M-V is off by a mean of 0.31 Å³ (3.6%), which passes the limit of 6% that was set beforehand, as do its trends."], "members": [{"member": "La(OMe)", "ωB97M-V": 30.5}, {"member": "La(OMe)2", "ωB97M-V": 30.7}, {"member": "La(OMe)3", "ωB97M-V": 14.7}]}]}